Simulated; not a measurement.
{"formula": "NaHSO4", "space_group": "P2_1/c", "property": "vacancy", "of": {"defect": "S vacancy", "charge": 0}, "method": {"name": "r²SCAN supercell, relaxed in a fixed cell", "program": "dft", "known_error": "In 25 pure metals the vacancy's energy was 0.3 eV from the measured one on average and up to 1.1 eV off, and five vacancies other than O's in compounds with a gap were 0.2 to 1.1 eV too low; no alloy or metallic compound was checked, and of magnetic compounds only two oxides, whose O vacancies were 0.3 and 0.9 eV too high."}, "notes": ["It is in a supercell of 112 atoms that repeats every 11.5 Å.", "In the compound the chemical potential of S is at most its element's, and wherever it is lower, the vacancy costs less by as much.", "Only the neutral defect was calculated, though in a crystal with a gap a charged one may cost less.", "The remaining notes are on the crystal's structure and ground state.", "The gap in r²SCAN is typically 20 to 30% too narrow, by our tests."], "values": {"formation_energy_with_its_atom_put_in_its_element_eV": 8.17, "the_same_with_no_atom_moved_eV": 14.35, "element_as": "orthorhombic S₈ (space group Fddd)", "change_of_net_moment_muB": 2.0}, "structure": {"cell": {"a": 5.128, "b": 7.522, "c": 9.292, "beta": 113.06}, "sites": [["Na", "4e", 0.0132, 0.0059, 0.2968], ["H", "4e", 0.3885, 0.542, 0.6256], ["S", "4e", 0.4038, 0.2244, 0.0628], ["O", "4e", 0.2291, 0.1237, 0.5607], ["O", "4e", 0.2831, 0.067, 0.1323], ["O", "4e", 0.2983, 0.7447, 0.3349], ["O", "4e", 0.3641, 0.1698, 0.9038]], "relaxed_in": "r²SCAN", "starting_structure": "a calculated one from the Materials Project"}, "ground_state": {"method": "r²SCAN", "program": "dft", "energy_above_hull_meV_per_atom": 0, "magnetic_order": "none"}, "notes_on_the_results": {"notes": ["Relaxing moves the nearest atoms: 4 O by between 0.13 Å inwards and 0.23 Å outwards. That counts only the distance from the site, and the whole move is up to 2.18 Å. The distances that shorten by 0.4 Å or more, to under 3.6 Å, are 1 O–O from 2.44 to 1.22 Å, 1 H–O from 1.70 to 0.99 Å, 1 Na–O from 3.71 to 2.40 Å, 1 O–O from 2.44 to 1.44 Å, 1 Na–O from 4.67 to 3.30 Å, 1 Na–O from 3.71 to 3.31 Å and 13 more, which may include new bonds. One further H atom moves by 1.3 Å.", "The crystal's gap in r²SCAN is 6.46 eV, and the vacancy leaves 8.0 electrons in it, about 0.9 eV above the valence band, and 2.0 empty states in it, about 2.8 eV above the valence band. Further empty levels lie down to about 0.1 eV under the conduction band.", "A learned potential (PET-OMat) gave DFT its first guess. It also pushed the atoms around this vacancy to look for other minima, and the lowest that it reached in that way led DFT to a higher form. Ten further starting structures for DFT had a new bond or two between the vacancy's anions, or one anion moved into the empty site. Those gave no clearly lower form. The lowest form with a new pair of O that had no moment was also relaxed with spin started on those atoms. As that spin died, it was relaxed again with its net moment held at first. That gave the lowest form. Such a search can miss a still lower form. Also relaxed: the same site from the undistorted crystal, 0.20 eV higher (its largest move is O's 1.33 Å, its shortest new contact is H–O at 1.01 Å and its highest filled level lies about 0.8 eV above the valence band); the same site from a starting structure with an anion in the empty site, 0.42 eV higher (its largest move is H's 1.86 Å, its shortest new contact is H–O at 0.97 Å and its highest filled level lies about 1.0 eV above the valence band); the same site from a starting structure with bonded anions, 0.42 eV higher (its largest move is O's 1.54 Å, its shortest new contact is H–O at 1.01 Å and its highest filled level lies about 1.0 eV above the valence band); the same site from its first guess, 0.49 eV higher; the same site from a starting structure with bonded anions, 0.77 eV higher; the same site from a pushed guess, 0.83 eV higher; the same site from a starting structure with bonded anions, 1.01 eV higher; the same site from a starting structure with an anion in the empty site, 1.12 eV higher; the same site from a starting structure with bonded anions, 1.14 eV higher; the same site from a starting structure with an anion in the empty site, 1.20 eV higher. Part of that comparison is only on the relaxation's coarser k-points."]}, "run_times": {"this_property": ["The learned potential PET-OMat, relaxations of a supercell with a vacancy (111 atoms, 1 defect position): 5.7 min on 16 vCPUs (Intel Xeon).", "r²SCAN relaxation in a fixed cell, 18 runs (111 atoms, 9 k-points): from 92 s (13 steps) to 4.8 min (24 steps) on 16 vCPUs, summing to 56 min.", "r²SCAN single point, 28 runs: from 4 s (28 atoms, 64 k-points) to 2.6 min (111 atoms, 9 k-points, spin-polarised) on 16 vCPUs, summing to 44 min.", "r²SCAN single point (28 atoms, 36 k-points): 13 s on 4 vCPUs (Intel Xeon).", "r²SCAN relaxation in a fixed cell, 5 runs (9 k-points): from 2.0 min (111 atoms, spin-polarised, 2 steps) to 19 min (111 atoms, spin-polarised, 28 steps) on 16 vCPUs (Intel Xeon), summing to 30 min.", "r²SCAN single point, 6 runs (111 atoms, 9 k-points, spin-polarised): 5.3 to 22 min each on 4 vCPUs (Intel Xeon), summing to 68 min.", "r²SCAN single point (111 atoms, 16 k-points, spin-polarised): 3.6 min on 16 vCPUs (Intel Xeon).", "Together these used 41 vCPU-hours.", "Its runs, timed or not, include those on the perfect crystal, but not any shared ones behind its element's energy."]}}